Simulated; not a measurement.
{"formula": "Cu6MnTaSe8", "space_group": "F-43m", "property": "effective masses", "method": {"name": "r²SCAN without spin–orbit coupling or phonons, as the bare bands' conductivity masses, averaged over each edge's carriers at 300 K", "program": "The DFT code and BoltzTraP2 26.3.1", "known_error": "We have no test on magnets, whose masses depend strongly on the functional."}, "notes": ["The distance to the next band is the least at one k-point, among the states within 0.1 eV of the edge.", "The masses are averaged over magnetic domains.", "Spin–orbit coupling on its heavy atoms can change the masses markedly.", "The moments are held in their order, which a real crystal may have lost at 300 K. Another order, even of nearly the same energy, can halve or double a heavy mass.", "The calculated cell is nearly 16 copies of a smaller one. That folds the bands, so the next band can be the same one, brought from another wavevector.", "The remaining notes are on the crystal's structure and ground state.", "r²SCAN can choose the wrong magnetic order, or give one to a crystal that really has none."], "caution": "Some of these results are doubtful; see the notes after them.", "values": {"electron_mass_mₑ": 1.8, "electron_density_of_states_mass_mₑ": 6.2, "effective_density_of_conduction_states_at_300_K_per_cm3": 3.9e+20, "distance_to_the_next_conduction_band_of_its_spin_eV": 0.0, "hole_mass_mₑ": 1.1, "hole_density_of_states_mass_mₑ": 3.0, "effective_density_of_valence_states_at_300_K_per_cm3": 1.3e+20, "distance_to_the_next_valence_band_of_its_spin_eV": 0.0}, "structure": {"cell": {"a": 11.28}, "sites": [["Cu", "24f", 0.2487, 0, 0], ["Mn", "4a", 0, 0, 0], ["Ta", "4b", 0.5, 0.5, 0.5], ["Se", "16e", 0.1201, 0.1201, 0.1201], ["Se", "16e", 0.625, 0.625, 0.625]], "relaxed_in": "r²SCAN", "starting_structure": "a calculated one, made by putting other elements into a structure from the Materials Project or the Crystallography Open Database and relaxing it with the learned potential PET-OMat"}, "ground_state": {"method": "r²SCAN", "program": "dft", "energy_above_hull_meV_per_atom": 18, "magnetic_order": "antiferromagnetic"}, "notes_on_the_results": {"notes": ["Three bands of one spin meet at the valence top.", "The gap of these bands, 0.29 eV, is well under HSE06's, 0.57, but HSE06 can overstate the gaps of such compounds, so either may be the nearer.", "The real crystal may be a metal, without these band edges.", "The remaining notes are on the crystal's structure and ground state.", "The ground state's band edges weren't searched for again with spin–orbit coupling, so its gap with that may be too wide.", "Calculated moments can open a gap as narrow as this crystal's in one that is really a metal, as r²SCAN's do in TaSe₂, though a real gap may also be wider."]}, "run_times": {"this_property": ["r²SCAN single point with band energies, 9 runs (32 atoms, 64 k-points, spin-polarised): from 57 s (bands at 16 k-points) to 7.6 min (bands at 160 k-points) on 16 vCPUs (AMD EPYC), summing to 47 min.", "BoltzTraP2, band interpolation and Boltzmann transport (32 atoms, 26 bands, 528 irreducible k-points): 11 s on 4 vCPUs (Intel Xeon).", "Together these used 13 vCPU-hours."]}}